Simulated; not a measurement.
{"formula": "Na2Zn(SeO4)2·2H2O", "space_group": "P-1", "property": "lattice thermal conductivity", "of": {"temperature_K": 600}, "method": {"name": "the phonons' Boltzmann equation with three-phonon, four-phonon and isotope scattering, and wave-like tunnelling between branches, on forces from r²SCAN", "program": "The DFT code, phono3py 4.13 and FourPhonon 1.3, with our own scripts for the force constants", "known_error": "In our tests near 300 K, some in PBEsol, crystals that were too anharmonic for this method or had imaginary modes came out at 0.3 to 4 times the measured value."}, "notes": ["An element's sites are numbered in the order in which the structure lists them.", "Wavevectors q are in the reciprocal axes of the conventional cell.", "The remaining notes are on the crystal's structure and ground state.", "The gap in r²SCAN is typically 20 to 30% too narrow, by our tests."], "caution": "Some of these results are doubtful; see the notes after them.", "structure": {"cell": {"a": 5.543, "b": 5.935, "c": 7.137, "alpha": 108.23, "beta": 98.67, "gamma": 107.84}, "sites": [["Na", "2i", 0.3435, 0.7195, 0.25], ["Zn", "1a", 0, 0, 0], ["H", "2i", 0.0805, 0.1536, 0.7026], ["H", "2i", 0.1407, 0.124, 0.3893], ["Se", "2i", 0.3291, 0.6639, 0.7597], ["O", "2i", 0.0713, 0.9599, 0.271], ["O", "2i", 0.0819, 0.6595, 0.8664], ["O", "2i", 0.2847, 0.3635, 0.6277], ["O", "2i", 0.3486, 0.8297, 0.6155], ["O", "2i", 0.3994, 0.229, 0.0509]], "relaxed_in": "r²SCAN", "starting_structure": "a measured one from the Crystallography Open Database"}, "values": {"conductivity_W_per_m_K": null}, "ground_state": {"method": "r²SCAN", "program": "dft", "energy_above_hull_meV_per_atom": 0, "magnetic_order": "none"}, "notes_on_the_results": {"notes": ["The conductivity isn't settled, since the calculation gives its phonons a mean width of 17.1% of their frequencies, counting none as over 100%, which is too wide for the method, whose limit is 8%. That width may be the method's error, since the crystal has stiff bonds, with phonons up to 3428 cm⁻¹, and where such bonds swing, as in a molecular ion, this method can overstate four-phonon scattering. Without four-phonon scattering, whose calculated rates are unsure once they are so high, the mean width would be 5.7%. The fitted force constants give no imaginary phonon.", "The solution itself came to 1.34 W/(m K), as a mean over directions. That and the figures below may be far off, and count as no values. In our tests, crystals that were too anharmonic mostly came out at 0.4 to 0.9 times their measured conductivities, but CuI at 4 times. The force constants were fitted to the forces in 142 randomly displaced supercells, with Born charges found by perturbation theory with r²SCAN.", "By direction, the solution came to 1.40 W/(m K) along a, 1.36 along b and 1.07 along c, and its principal values are 0.95, 1.36 and 1.71. The lowest lies 32° from c.", "The heat capacity is 3.15 MJ/(m³ K). In displacements as large as classical thermal motion's, the cubic forces are 27% of the harmonic ones. The strongest bonds set that figure, which says little of a loosely held atom. Over all the modes, most of which carry little heat, the phonons' widths are on average 17.1% of their frequencies, and would be 5.7% without four-phonon scattering. Four-phonon collisions make 31% of the scattering of those that carry the heat.", "Half of the heat is carried by phonons below 56 cm⁻¹, and nine tenths below 182, in a spectrum that reaches 3428 and whose widest gap runs from 1705 to 3242. Half is carried by free paths of over 3.5 nm, in modes that hold 0.85% of the heat capacity. Half is carried by phonons that are faster than 2.5 km/s, and half by those that live longer than 1.3 ps. These medians follow whichever modes still carry the heat, so more scattering can raise them.", "By frequency, in steps of 50 cm⁻¹ from zero, the shares of the heat are 42, 40, 6, 3, 1, 1, 1 and 1%, with 5% above 400. By branch, counted from the lowest at each wavevector, the first 6 carry 27, 27, 23, 3, 2 and 1%, and the other 51 together 17%.", "These are the 8 modes with the largest shares of the heat on this mesh of 343 wavevectors, each with its number of equivalent wavevectors, its frequency, speed and lifetime, and their joint share: branch 3 at q = (0, 0, 1/7), ×2, 35 cm⁻¹, 4.7 km/s, 3.1 ps, 2.5%; branch 1 at q = (1/7, −1/7, 0), ×2, 22 cm⁻¹, 2.5 km/s, 7.5 ps, 2.2%; branch 3 at q = (1/7, −1/7, 0), ×2, 53 cm⁻¹, 4.8 km/s, 2.1 ps, 2.2%; branch 2 at q = (0, 0, 1/7), ×2, 19 cm⁻¹, 2.6 km/s, 9.5 ps, 2.2%; branch 3 at q = (0, 1/7, −1/7), ×2, 41 cm⁻¹, 4.4 km/s, 2.5 ps, 2.0%; branch 3 at q = (0, 1/7, 0), ×2, 45 cm⁻¹, 4.7 km/s, 2.1 ps, 2.0%; branch 3 at q = (1/7, 0, −1/7), ×2, 47 cm⁻¹, 4.7 km/s, 2.0 ps, 1.9%; branch 3 at q = (1/7, 0, 0), ×2, 46 cm⁻¹, 4.9 km/s, 1.7 ps, 1.9%. The modes nearest Γ also stand for the longer waves that the mesh misses, so their shares, and those of the lowest frequencies, depend on the mesh. The four-phonon rates are sampled at random, so the lifetime and share of a mode that is scattered mostly that way can be far off.", "It would be 23% higher without four-phonon scattering, the same with one isotope of each element, and the same by relaxation times. Tunnelling between modes gives 63% of it, or 0.85 W/(m K), which is left out of the shares of the heat above. Our own correction for the longest sound waves, which phono3py's mesh samples poorly, gives 6% of the conductivity. In grains of 100 nm, whose walls scatter every phonon, it is 1.31 W/(m K), or 98% as much. That includes 0.85 W/(m K) of tunnelling, which was calculated again with the walls' scattering added to the modes' widths. Of the heat in those grains, tunnelling aside, half is carried below 57 cm⁻¹ and nine tenths below 197, and the lowest three branches carry 76%. With tunnelling, the conductivity within such a grain is 1.36 W/(m K) along a, 1.33 along b and 1.05 along c. Tunnelling isn't calculated again for the mean values without four-phonon scattering and with one isotope of each element, but is held at 0.85 W/(m K).", "By the fitted force constants, the lowest optical mode at Γ is 83 cm⁻¹, with 44% of its kinetic energy on Se, 44% on O (13% on O3 and 12% on O2) and 11% on Na; and the lowest mode of the waves that double the cell, at q = (0, 1/2, 1/2), is 42 cm⁻¹, moving the atoms mostly along a, with 37% of its kinetic energy on O (19% on O5 and 10% on O2), 34% on Se and 25% on Zn. A mode can be low because its atoms are heavy, so these shares needn't show which atom is held most loosely.", "At 600 K its phonons are strongly damped. Heat then also shifts their frequencies, which is left out, and can change the value by a third or more. The widths and the four-phonon share may be too high, and the conductivity too low, since the crystal has stiff bonds, with phonons up to 3428 cm⁻¹, and where such bonds swing, as in a molecular ion, this method can overstate four-phonon scattering. Hydrogen's zero-point motion is large, and its effect on the force constants is left out. In our test, r²SCAN gave LiH 1.5 times its measured conductivity, and NaH 3 times a pressed pellet's.", "A separate calculation of its harmonic spectrum, by frozen waves, found no imaginary mode at its own wavevectors."]}, "run_times": {"this_property": ["Drawing of randomly displaced supercells: 4 s on 4 vCPUs (AMD EPYC).", "r²SCAN single point, 118 runs: from 8 s (57 atoms, 2×2×2 k-mesh) to 22 s (95 atoms, 6 k-points) on 16 vCPUs, summing to 23 min.", "r²SCAN single point, 28 runs: from 14 s (57 atoms, 4 k-points) to 31 s (76 atoms, 4 k-points) on 4 vCPUs (AMD EPYC), summing to 9.5 min.", "r²SCAN DFPT permittivity and Born charges with their ground state (19 atoms, 48 k-points, further k-points of its own for the field's response): 13 s on 16 vCPUs (Intel Xeon).", "phono3py and FourPhonon, phonon Boltzmann transport with three-phonon scattering and randomly sampled four-phonon processes, after a fit of force constants to given forces (19 atoms, 343 three-phonon q-points): 13 min on 16 vCPUs (AMD EPYC).", "Together these used 10 vCPU-hours."]}}